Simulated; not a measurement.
{"formula": "Na2AcTcN4", "space_group": "Pmn2_1", "property": "electric field gradients and quadrupole couplings", "method": {"name": "r²SCAN", "program": "dft", "known_error": "In our tests on 74 crystals, 83 quadrupole couplings of various elements lay typically 10% from the measured ones, and within 25% four times in five, though small ones can be far off."}, "notes": ["The gradients are for atoms at rest. Vzz is the tensor's principal value of largest size. A coupling is the size of eQVzz/h, for the isotope's tabulated quadrupole moment Q (Stone, IAEA, INDC(NDS)-0833, 2021). A site's number counts its element's sites in the structure's order.", "We haven't compared a gradient at Ac with measurement, so the known error doesn't cover it.", "The values leave out spin–orbit coupling.", "The remaining notes are on the crystal's structure and ground state.", "The gap in r²SCAN is typically 20 to 30% too narrow, by our tests."], "caution": "Some of these results are doubtful; see the notes after them.", "values": {"sites": {"Na": {"Vzz_1e21_V_per_m2": 1.03, "asymmetry": 0.88, "Vzz_axis": "at 74° to its shortest bond (to N)", "isotope": "23Na", "quadrupole_coupling_size_MHz": 2.59, "highest_NQR_line_MHz": 1.45}, "Ac": {"Vzz_1e21_V_per_m2": 6.35, "asymmetry": 0.89}, "Tc": {"Vzz_1e21_V_per_m2": 4.92, "asymmetry": 0.66, "isotope": "99Tc", "quadrupole_coupling_size_MHz": 15.3, "highest_NQR_line_MHz": 2.46}, "N1": {"Vzz_1e21_V_per_m2": -0.73, "asymmetry": 0.35, "isotope": "14N", "quadrupole_coupling_size_MHz": 0.359, "highest_NQR_line_MHz": 0.301}, "N2": {"Vzz_1e21_V_per_m2": -0.56, "asymmetry": 0.82, "isotope": "14N", "quadrupole_coupling_size_MHz": 0.275, "highest_NQR_line_MHz": 0.263}, "N3": {"Vzz_1e21_V_per_m2": -0.92, "asymmetry": 0.6, "isotope": "14N", "quadrupole_coupling_size_MHz": 0.453, "highest_NQR_line_MHz": 0.408}}}, "structure": {"cell": {"a": 7.191, "b": 6.756, "c": 5.727}, "sites": [["Na", "4b", 0.2392, 0.1395, 0], ["Ac", "2a", 0, 0.3901, 0.4909], ["Tc", "2a", 0, 0.6894, 0.0172], ["N", "2a", 0, 0.4217, 0.9733], ["N", "2a", 0, 0.7189, 0.3275], ["N", "4b", 0.2093, 0.7986, 0.9005]], "relaxed_in": "r²SCAN", "starting_structure": "a calculated one from the Alexandria database"}, "ground_state": {"method": "r²SCAN", "program": "dft", "energy_above_hull_meV_per_atom": 5, "magnetic_order": "none"}, "notes_on_the_results": {"notes": ["Where the asymmetry is near 1, Vzz's sign and axis say little."]}, "run_times": {"this_property": ["r²SCAN single point with electric field gradients (16 atoms, 160 k-points): 62 s on 4 vCPUs (Intel Xeon)."]}}